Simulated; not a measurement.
{"formula": "K5Nb(CN)8", "space_group": "I-4", "property": "band gap under pressure", "method": {"name": "r²SCAN, from cells of slightly less and more volume with the shape and atoms relaxed, at 0 K", "program": "dft", "known_error": "In our tests of r²SCAN on nine mostly stiff crystals without moments, the gap's dE/d ln V was on average 1.0 eV from the measured one and its dE/dP 7 meV per GPa, though a soft crystal's error per GPa can be many times that."}, "notes": ["The remaining notes are on the crystal's structure and ground state.", "The gap in r²SCAN is typically 20 to 30% too narrow, by our tests."], "caution": "Some of these results are doubtful; see the notes after them.", "values": {"gap_slope_with_pressure_meV_per_GPa": -13.8, "gap_slope_with_log_volume_eV": 0.36, "least_direct_gap_slope_with_log_volume_eV": 0.14, "hydrostatic_bulk_modulus_GPa": 25.8}, "structure": {"cell": {"a": 9.197, "c": 9.091}, "sites": [["K", "2a", 0, 0, 0], ["K", "8g", 0.1283, 0.2313, 0.6447], ["Nb", "2c", 0, 0.5, 0.25], ["C", "8g", 0.0341, 0.364, 0.0465], ["C", "8g", 0.0651, 0.274, 0.3077], ["N", "8g", 0.0471, 0.2963, 0.9387], ["N", "8g", 0.1006, 0.1536, 0.3303]], "relaxed_in": "r²SCAN", "starting_structure": "a measured one from the Crystallography Open Database"}, "ground_state": {"method": "r²SCAN", "program": "dft", "energy_above_hull_meV_per_atom": 141, "band_gap_eV": 1.95, "magnetic_order": "none"}, "notes_on_the_results": {"notes": ["With 2% less and more volume (steps of 0.02 in ln V), and the shape and atoms relaxed, the pressure changes by +0.54 and −0.49 GPa, which is a bulk modulus of 25.8 GPa. Each 1% of volume changes a by 0.36% and c by 0.27%.", "The r²SCAN gap changes by −8 meV when squeezed and by +7 meV when stretched, so dE/d ln V is 0.36 eV and dE/dP is −13.8 meV per GPa.", "The least direct gap changes by −3 meV when squeezed and by +2 meV when stretched, so its dE/d ln V is 0.14 eV and its dE/dP is −5.5 meV per GPa.", "Its elastic constants didn't settle whether the structure is mechanically stable, and these results are for it with its symmetry kept.", "A slope of under 1 eV in the volume is within the method's error, so even its sign is unsure."]}, "run_times": {"this_property": ["r²SCAN relaxation in a fixed cell, 5 runs (22 atoms, 96 k-points): from 8 s (3 steps) to 24 s (5 steps) on 16 vCPUs (AMD EPYC), summing to 78 s.", "r²SCAN single point with band energies, 3 runs (22 atoms, 3×3×3 k-mesh, bands at 15 k-points): 16 to 19 s each on 4 vCPUs (AMD EPYC), summing to 52 s.", "Together these used 24 vCPU-minutes."]}}